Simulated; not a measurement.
{"formula": "KCr5S8", "space_group": "C2/m", "property": "lattice thermal conductivity", "of": {"temperature_K": 300}, "method": {"name": "the phonons' Boltzmann equation with three-phonon, four-phonon and isotope scattering but none by spins, and wave-like tunnelling between branches, on forces from r²SCAN", "program": "The DFT code, phono3py 4.13 and FourPhonon 1.3, with our own scripts for the force constants", "known_error": "In our test of r²SCAN near 300 K on 44 crystals that are bonded in three dimensions, it lay typically 13% above single crystals' measured values and 50% above polycrystals', and one in ten was off by a factor of 2. None of those was a metal or a magnet, or held hydrogen."}, "notes": ["The conductivity is a mean over directions, for the perfect lattice as it is at 0 K, whether or not that survives to this temperature.", "The force constants were fitted to the forces in 50 randomly displaced supercells, with Born charges found by perturbation theory with PBEsol+U, on the crystal as relaxed in that, with a U of 2.8 eV on Cr.", "The forces are those of the antiferromagnetic state that was calculated, at 0 K. Heat that the spins carry is left out, and so is their scattering of phonons. That scattering would lower the lattice's part, above all where the spins are disordered. In our test at 300 K, MnF₂, MnO and MnTe, and NiO and Fe₂O₃ with a U, came out at 0.7 to 1.4 times their measured conductivities, but Cr₂O₃ at 3.4 times.", "The strongest bonds set the cubic forces' share, which says little of a loosely held atom.", "The carriers' medians are weighted by the heat that each mode carries, and that of the free path needn't be the product of the other two. These medians follow whichever modes still carry the heat, so more scattering can raise them.", "The carriers' speed along a direction is only its part that way, and the figures that name no direction are of the mean.", "Branches are counted from the lowest at each wavevector.", "The phonons' mesh has 630 wavevectors, and a listed mode's share of the heat is that of all its equivalent wavevectors together. The modes nearest Γ also stand for the longer waves that the mesh misses, so their shares, and those of the lowest frequencies, depend on the mesh. The four-phonon rates are sampled at random, so the lifetime and share of a mode that is scattered mostly that way can be far off.", "Tunnelling between branches is in the conductivity, and is left out of the shares of the heat and of the medians.", "The heat capacity and the diffusivity too are the vibrations' alone.", "Wavevectors q are in the reciprocal axes of the conventional cell.", "The remaining notes are on the crystal's structure and ground state.", "r²SCAN can choose the wrong magnetic order, or give one to a crystal that really has none."], "caution": "Some of these results are doubtful; see the notes after them.", "structure": {"cell": {"a": 17.772, "b": 3.489, "c": 8.675, "beta": 105.01}, "sites": [["K", "2a", 0, 0, 0], ["Cr", "2d", 0, 0.5, 0.5], ["Cr", "4i", 0.1571, 0, 0.4785], ["Cr", "4i", 0.2051, 0, 0.8327], ["S", "4i", 0.0746, 0, 0.6541], ["S", "4i", 0.2616, 0, 0.345], ["S", "4i", 0.3293, 0, 0.0141], ["S", "4i", 0.4145, 0, 0.675]], "relaxed_in": "r²SCAN", "starting_structure": "a measured one from the Crystallography Open Database"}, "values": {"conductivity_W_per_m_K": 4.2, "conductivity_by_axis_W_per_m_K": {"a": 2.5, "b": 8.0, "c": 2.0}, "principal_conductivities_W_per_m_K": [2.0, 2.6, 8.0], "isotopically_pure_conductivity_W_per_m_K": 4.2, "conductivity_in_100_nm_grains_W_per_m_K": 3.3, "conductivity_by_axis_within_one_100_nm_grain_W_per_m_K": {"a": 1.8, "b": 6.5, "c": 1.4}, "frequency_below_which_heat_is_carried_in_100_nm_grains_cm-1": {"50%": 121, "90%": 218}, "percent_of_heat_by_the_lowest_three_branches_in_100_nm_grains": 30, "lattice_thermal_diffusivity_mm2_per_s": 2.1, "isochoric_heat_capacity_MJ_per_m3_K": 1.98, "heat_carriers": {"median_free_path_nm": 11, "median_speed_km_per_s": 2.6, "median_lifetime_ps": 4.8, "percent_of_heat_capacity_that_carries_half_the_heat": 3.0}, "heat_carriers_along_the_best_direction": {"median_speed_km_per_s": 2.2, "median_lifetime_ps": 4.2, "percent_of_heat_capacity_that_carries_half_the_heat": 3.8}, "heat_carriers_along_the_worst_direction": {"median_speed_km_per_s": 1.9, "median_lifetime_ps": 9.8, "percent_of_heat_capacity_that_carries_half_the_heat": 0.29}, "frequency_below_which_heat_is_carried_cm-1": {"50%": 105, "90%": 204}, "percent_of_heat_by_frequency_cm-1": {"0 to 50": 28, "50 to 100": 19, "100 to 150": 29, "150 to 200": 14, "200 to 250": 5, "250 to 300": 2, "over 300": 4}, "percent_of_heat_by_branch": {"1": 14, "2": 14, "3": 14, "4": 6, "5": 3, "6": 5, "7 to 42": 44}, "modes_that_carry_the_most_heat": [{"branch": 3, "at": "q = (0, 1/15, 0)", "equivalent_wavevectors": 2, "frequency_cm-1": 41, "speed_km_per_s": 6.4, "lifetime_ps": 35, "percent_of_heat": 3.5}, {"branch": 2, "at": "q = (1/3, 1/15, 0)", "equivalent_wavevectors": 4, "frequency_cm-1": 32, "speed_km_per_s": 3.5, "lifetime_ps": 44, "percent_of_heat": 2.1}, {"branch": 3, "at": "q = (1/3, 1/15, 0)", "equivalent_wavevectors": 4, "frequency_cm-1": 54, "speed_km_per_s": 5.6, "lifetime_ps": 12, "percent_of_heat": 1.5}, {"branch": 1, "at": "q = (0, 1/15, 1/7)", "equivalent_wavevectors": 4, "frequency_cm-1": 26, "speed_km_per_s": 3.0, "lifetime_ps": 37, "percent_of_heat": 1.4}, {"branch": 1, "at": "q = (0, 1/15, 0)", "equivalent_wavevectors": 2, "frequency_cm-1": 19, "speed_km_per_s": 3.0, "lifetime_ps": 62, "percent_of_heat": 1.4}, {"branch": 2, "at": "q = (1/3, 0, 0)", "equivalent_wavevectors": 2, "frequency_cm-1": 23, "speed_km_per_s": 3.5, "lifetime_ps": 44, "percent_of_heat": 1.3}, {"branch": 1, "at": "q = (0, 0, 1/7)", "equivalent_wavevectors": 2, "frequency_cm-1": 17, "speed_km_per_s": 3.0, "lifetime_ps": 64, "percent_of_heat": 1.2}, {"branch": 1, "at": "q = (1/3, 0, −1/7)", "equivalent_wavevectors": 2, "frequency_cm-1": 21, "speed_km_per_s": 2.6, "lifetime_ps": 73, "percent_of_heat": 1.1}], "heat_capacity_weighted_anharmonic_linewidth_percent_of_frequency": 1.9, "cubic_forces_at_classical_thermal_displacements_percent_of_harmonic": 16, "four_phonon_percent_of_heat_carrying_phonons_scattering": 18, "tunnelling_percent_of_conductivity": 5}, "ground_state": {"method": "r²SCAN", "program": "dft", "energy_above_hull_meV_per_atom": 0, "magnetic_order": "antiferromagnetic"}, "notes_on_the_results": {"notes": ["The direction of the lowest principal value lies 6° from c.", "The conductivity would be 37% higher without four-phonon scattering, and 1% higher in the relaxation-time approximation. The rise without four-phonon scattering is more than those collisions' share suggests, partly since it rests on modes with little other scattering, which are sampled coarsely.", "Our own correction for the longest sound waves, which phono3py's mesh samples poorly, gives 9% of the conductivity.", "The grains' walls are taken to scatter every phonon. The conductivity in grains includes 0.22 W/(m K) of tunnelling, which was calculated again with the walls' scattering added to the modes' widths. The values by axis within one grain include tunnelling.", "Tunnelling isn't calculated again for the mean values without four-phonon scattering and with one isotope of each element, but is held at 0.22 W/(m K).", "By the fitted force constants, the lowest optical mode at Γ is 63 cm⁻¹, moving the atoms mostly along a, with 91% of its kinetic energy on K; and the lowest mode of the waves that double the cell, at q = (1/2, 1/2, 1/2), is 31 cm⁻¹, moving the atoms mostly along a, with 100% of its kinetic energy on K. Under 40 cm⁻¹ the fit can be off by tens of cm⁻¹, and can hide a weak instability. A mode can be low because its atoms are heavy, so these shares needn't show which atom is held most loosely.", "A separate calculation of its harmonic spectrum, by frozen waves, found no imaginary mode at its own wavevectors.", "The remaining notes are on the crystal's structure and ground state.", "Against the structure on which the magnetic orders were first compared, the lowest one's relaxation strains the crystal by up to 1.4% and shifts atoms by up to 0.09 Å.", "Without a U, the gap in r²SCAN of a compound with moments on an open d shell can be several times too narrow."]}, "run_times": {"this_property": ["Drawing of randomly displaced supercells: 2 s on 4 vCPUs (Intel Xeon).", "r²SCAN single point, 54 runs (spin-polarised): from 32 s (84 atoms, 5 k-points) to 3.8 min (140 atoms, 12 k-points) on 16 vCPUs (AMD EPYC), summing to 72 min.", "PBEsol+U single point, 2 runs (28 atoms, spin-polarised): 12 s (40 k-points) and 17 s (96 k-points) on 16 vCPUs (AMD EPYC).", "PBEsol+U relaxation (28 atoms, 54 k-points, spin-polarised, 5 steps): 29 s on 16 vCPUs (AMD EPYC).", "PBEsol+U single point with band energies, 3 runs (28 atoms, 96 k-points, spin-polarised): from 24 s (bands at 15 k-points) to 49 s (bands at 99 k-points) on 16 vCPUs (AMD EPYC), summing to 1.7 min.", "PBEsol+U DFPT permittivity and Born charges with their ground state (28 atoms, 54 k-points, further k-points of its own for the field's response, spin-polarised): 2.4 min on 16 vCPUs (AMD EPYC).", "phono3py and FourPhonon, phonon Boltzmann transport with three-phonon scattering and randomly sampled four-phonon processes, after a fit of force constants to given forces (14 atoms, 630 three-phonon q-points): 7.9 min on 16 vCPUs (Intel Xeon).", "Together these used 23 vCPU-hours."]}}